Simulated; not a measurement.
{"molecule": "NbF2Cl2", "what": "The cross section and rate for the ionisation of dichlorodifluoroniobium by electrons, with its polarisability, in the gas", "formula": "Cl2F2Nb", "about": "Each species is calculated as one molecule in vacuum, in its lowest form found. Molecules are chosen to fill series, and some have never been made.", "series": ["The ions of MF2Cl2, in the gas", "The ions of NbFₙCl2, in the gas", "The ions of NbF₄₋ₙClₙ, in the gas", "The ions of NbF2Clₙ, in the gas"], "method": {"structure": "The lowest form found of the neutral, a doublet, from starts that the learned potential OrbMol-v2 proposed. It was relaxed in ωB97X-D3(BJ), in PySCF.", "cross_section": "The binary-encounter-Bethe (BEB) model of Kim and Rudd (Phys. Rev. A 50, 3954), a formula with no fitted constant, on the binding and kinetic energies of Hartree–Fock orbitals from PySCF 2.15.1. Those are in def2-TZVP. The level with the largest share (91%) of the orbital that ωB97X-D3(BJ)'s ion lacks is moved to ωB97M-V's vertical ionisation energy, as is any that lies above that, and the others keep Hartree–Fock's energies, which are often too deep. The rates depend strongly on those levels, so they're rougher than the peak. It's the total over all the ions that a collision gives, but leaves out excitation followed by autoionisation. Orbitals of like energies are listed together. Atoms beyond Ne have that basis uncontracted, and SBKJC core potentials, after Huo and Kim (Chem. Phys. Lett. 319, 576). Ionisation from those cores is left out.", "on_G₀W₀'s_levels": "The same sum, on ωB97X-D3(BJ)'s orbitals in that basis, with their binding energies from PySCF's G₀W₀ (density-fitted, by analytic continuation), and with no level moved. Each estimates a band of the photoelectron spectrum, without spin–orbit coupling, though beyond about 20 eV a real band often breaks up into satellites. Levels that DFT puts deeper than 40 eV only keep DFT's energies, and are marked so. A level's make-up is Löwdin's, in the free atoms' orbitals. Each spin has levels of its own, which only roughly stand for the ion's multiplets.", "dipole_and_polarisability": "ωB97M-V without its VV10 term, in PySCF, with all electrons in x2c-TZVPPall and diffuse functions. The polarisability is the electronic part alone, from the dipole in small static fields."}, "checks_against_measurements": ["On 1 measured peak cross section of a transition metal's compound, BEB on Hartree–Fock's levels is off by 0.30 Å² (2.0%), but that is too few to judge. BEB on G₀W₀'s levels is off by 9.7%.", "The rates, and the cross sections away from the peak, aren't checked.", "On 23 measured first photoelectron bands of transition metals' compounds (mostly closed shells), G₀W₀ is off by a mean of 0.25 eV (2.6%) and at most 0.7 eV, which passes the limit of 5% that was set beforehand. Their deeper levels aren't checked.", "On 16 measured polarisabilities (of hydrides, halides, three metallocenes and OsO4), ωB97M-V is off by a mean of 0.31 Å³ (3.6%), which passes the limit of 6% that was set beforehand, as do its trends. It had no case like this one, so this counts as unchecked."], "vertical_ionisation_energy_eV": {"ωB97M-V": 8.57, "PBE0-D3(BJ)": 8.44, "r²SCAN-D4": 8.12, "B2GP-PLYP-D3(BJ)": 8.27, "CCSD(T)": 8.36}, "Hartree–Fock_orbitals_[binding_eV,kinetic_eV,electrons]": [[10.8, 49.2, 1, "moved to the ionisation energy"], [12.9, 23.6, 1], [13.4, 24.4, 5], [13.7, 22.2, 1], [14.7, 27.4, 4], [15.4, 31.8, 1], [18.3, 82.6, 5], [18.8, 77.3, 3], [19.2, 79.8, 2], [19.9, 79.5, 2], [29.7, 16.0, 4], [42.0, 104.2, 2], [43.0, 104.1, 2], [48.7, 47.2, 2], [50.7, 50.2, 1], [51.1, 47.1, 3], [79.3, 31.1, 2], [716.1, 1013.4, 4]], "BEB_cross_section_Å²": {"10 eV": 0.103, "12 eV": 0.248, "15 eV": 0.898, "20 eV": 3.13, "30 eV": 6.76, "50 eV": 10.0, "70 eV": 11.0, "100 eV": 11.1, "200 eV": 9.29, "500 eV": 5.7, "1000 eV": 3.53}, "its_peak": {"eV": 86, "Å²": 11.2}, "BEB_rate_coefficient_for_Maxwellian_electrons_m³_per_s": {"kT = 2 eV": {"value": 1.8e-16, "with_the_methods'_highest_and_lowest_ionisation_energies": [1.8e-16, 2.2e-16]}, "kT = 3 eV": {"value": 1.5e-15, "with_the_methods'_highest_and_lowest_ionisation_energies": [1.5e-15, 1.7e-15]}, "kT = 5 eV": {"value": 1.1e-14, "with_the_methods'_highest_and_lowest_ionisation_energies": [1.1e-14, 1.2e-14]}, "kT = 10 eV": {"value": 6.6e-14, "with_the_methods'_highest_and_lowest_ionisation_energies": [6.6e-14, 6.8e-14]}}, "on_G₀W₀'s_levels": {"G₀W₀_levels_[binding_eV,kinetic_eV,electrons,make-up]": [[8.5, 52.3, 1, "59% Nb 4d, 30% Cl 3p"], [12.1, 24.4, 1, "98% Cl 3p"], [12.5, 25.1, 3, "95% Cl 3p"], [12.5, 28.6, 2, "86% Cl 3p"], [12.9, 23.3, 1, "87% Cl 3p"], [13.3, 27.2, 1, "79% Cl 3p"], [13.6, 30.4, 2, "78% Cl 3p"], [13.9, 26.8, 2, "78% Cl 3p"], [15.8, 83.0, 5, "94% F 2p"], [16.3, 76.0, 3, "83% F 2p"], [16.7, 79.4, 2, "81% F 2p"], [17.2, 79.9, 2, "82% F 2p"], [24.9, 16.1, 4, "90% Cl 3s"], [35.9, 108.3, 2, "88% F 2s"], [36.7, 106.9, 2, "87% F 2s"], [43.7, 45.7, 2, "96% Nb 4p", "DFT's"], [45.0, 46.2, 4, "93% Nb 4p", "DFT's"], [69.6, 31.1, 2, "98% Nb 4s", "DFT's"], [674.6, 1012.9, 4, "100% F 1s", "DFT's"]], "BEB_cross_section_Å²": {"10 eV": 0.106, "12 eV": 0.247, "15 eV": 1.42, "20 eV": 4.31, "30 eV": 8.48, "50 eV": 12.0, "70 eV": 13.0, "100 eV": 13.0, "200 eV": 10.7, "500 eV": 6.51, "1000 eV": 4.01}, "its_peak": {"eV": 82, "Å²": 13.2}, "BEB_rate_coefficient_for_Maxwellian_electrons_m³_per_s": {"kT = 2 eV": 2.4e-16, "kT = 3 eV": 2.1e-15, "kT = 5 eV": 1.5e-14, "kT = 10 eV": 8.4e-14}, "agreement": "Its first level, at 8.50 eV, is 1% below ωB97M-V's vertical ionisation energy. Its peak is 18% above that on Hartree–Fock's levels, and its rate at kT = 3 eV is 36% above theirs."}, "in_ωB97M-V": {"dipole_moment_D": 1.08, "mean_polarisability_Å³": 10.1}, "atoms_in_ωB97X-D3(BJ)_Å": "Nb 0.000 0.000 0.000; F 0.644 -1.599 -0.675; F -1.747 0.437 0.427; Cl 0.621 1.560 -1.537; Cl 1.160 0.315 1.933", "run_times": ["ωB97X-D3(BJ) relaxations of a neutral species, with its vibrations, and its single points in four functionals and with spin–orbit coupling, and its ions at that structure, its Hartree–Fock orbitals and its dipole in small fields, in PySCF (5 atoms): 1,068 s on 4 vCPUs (AMD EPYC).", "ωB97X-D3(BJ) single points of a neutral and its cation, with the neutral's Hartree–Fock orbitals and G0W0 levels, in PySCF (5 atoms): 110 s on 4 vCPUs (AMD EPYC)."]}